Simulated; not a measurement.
{"formula": "Ho(OH)2Cl", "space_group": "P2_1/m", "property": "large polarons", "method": {"name": "r²SCAN+rVV10, by Fröhlich's model and Feynman's solution of it, from the band masses, the Born charges and the vibrations at Γ, with the response to a field in r²SCAN", "program": "our DFT code", "known_error": "In our tests on six simple semiconductors and halides, the electrons' coupling lay within 20% of the value that follows from measurements in five (listed by Devreese, arXiv:cond-mat/0004497) and was half of it in CuCl (whose measured phonon we took from memory), and holes, edges of d or f bands and compounds of Pb, Bi or Po weren't tested; none of those tests used our PAW files with 4f in the core."}, "notes": ["With 4f held in the core, the band edges are those of the other electrons, and the real crystal may have a 4f level between them.", "Masses are in electron masses, at the polar phonons' energy from each band edge, and α is the Fröhlich coupling. The model leaves out short-range forces, which can trap a carrier whatever its α.", "The remaining notes are on the crystal's structure and ground state.", "Ho is calculated as trivalent, with its 4f electrons held in the core, so their moment and levels are left out. Its PAW file is pslibrary's, regenerated with an added f projector that was set by agreement with VASP.", "The gap in r²SCAN+rVV10 is usually too narrow, but the 4f levels that are left out, above all Pr's and Tb's, can really lie inside a wide gap, and make the real one narrower still."], "values": {"electron_frohlich_coupling": 3.37, "electron_polaron_binding_meV": 168, "electron_polaron_mass_m_e": 2.1, "hole_frohlich_coupling": 4.43, "hole_polaron_binding_meV": 224, "hole_polaron_mass_m_e": null, "mean_longitudinal_polar_phonon_meV": 47}, "structure": {"cell": {"a": 6.112, "b": 3.578, "c": 6.561, "beta": 106.97}, "sites": [["Ho", "2e", 0.2132, 0.25, 0.3863], ["O", "2e", 0.0506, 0.25, 0.6614], ["O", "2e", 0.6039, 0.25, 0.4095], ["H", "2e", 0.1496, 0.25, 0.8067], ["H", "2e", 0.6236, 0.25, 0.2683], ["Cl", "2e", 0.7321, 0.25, 0.9297]], "relaxed_in": "r²SCAN+rVV10", "starting_structure": "a measured one from the Crystallography Open Database"}, "ground_state": {"method": "r²SCAN+rVV10", "program": "our DFT code", "energy_above_hull_meV_per_atom": 0, "magnetic_order_without_4f_moments": "none"}, "notes_on_the_results": {"notes": ["ε∞ is 3.34 and ε₀ is 9.50, and 1/ε∞ − 1/ε₀, as a mean over directions, is 0.193. The longitudinal polar modes that screen most lie between 20 and 97 meV. One mean stands for them only roughly.", "Electrons, at Γ: the conductivity mass is 0.97, and α uses ⟨√m⟩² = 0.98. Summed over the polar modes, α is 3.37, and with a mean phonon of 47 meV the length √(ħ/2mω) is 9.1 Å. The polaron is bound by 168 meV, and its mass is 2.1.", "Holes, at Γ: the conductivity mass is 1.5, and α uses ⟨√m⟩² = 1.7. Summed over the polar modes, α is 4.43, and with a mean phonon of 48 meV the length √(ħ/2mω) is 6.9 Å. The polaron is bound by 224 meV, and its mass is 6.1. With the band's anisotropy, the coupling adds to the polaron's mass, to first order, as α = 5.95 would in a round band. By direction and band, the masses run from about 0.49 to 3.7 or more, so one mass stands for them only roughly. The polaron's mass counts as no value, since at so strong a coupling it rises steeply with any error in α, and the carrier may trap itself.", "Each band within 0.12 eV of an edge is calculated out to 0.4 Å⁻¹ from it, and interpolated smoothly between the calculated directions. The conductivity mass is from the carriers' mean squared speed in those bands, by Boltzmann's weights. Their kT is set to two fifths of the phonons' energy, so that a parabolic band's current would be carried at that energy.", "For the coupling and the range of masses, a band is taken as a parabola in each direction, which understates α and the polaron's mass where it flattens further out. Where it doesn't reach the phonons' energy, the parabola is fitted where it comes nearest to that, and is rough. In the coupling, a split-off band counts by its Boltzmann factor at 300 K, or is left out if it's over 0.04 eV away and flat in some direction. A polaron's mass is the conductivity mass times the factor that Feynman's whole solution gives for the ellipsoid that best fits its band."]}, "run_times": {"this_property": ["Our DFT code, r²SCAN+rVV10 finite-difference Γ-point phonons with their ground state (12 atoms, 72 k-points): 4.9 min on 16 vCPUs (Intel Xeon).", "Our DFT code, r²SCAN DFPT permittivity and Born charges with their ground state (12 atoms, 72 k-points, 288-point k-mesh for the field's response in a reduced basis, 576-point k-mesh for the sum of the electric susceptibility): 62 s on 16 vCPUs (AMD EPYC).", "Our DFT code, r²SCAN+rVV10 single point with band energies (12 atoms, 72 k-points, bands at 105 k-points): 6 s on 16 vCPUs (Intel Xeon).", "Together these used 96 vCPU-minutes."]}}